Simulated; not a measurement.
{"formula": "Sr5Cu2O8", "space_group": "I4/mmm", "property": "orbital make-up of the electronic states", "method": {"name": "r²SCAN, with Löwdin's projections of the states", "program": "our DFT code", "known_error": "In our tests on 61 crystals, our DFT code and VASP agreed within 0.05 eV on a centre and 1 point on a share nine times in ten, but another choice of orbitals often changes a share by 10 to 60% of itself, and typically moves a centre by 0.1 eV, or by 0.3 for an early metal's d and 0.7 for a metal's p."}, "notes": ["Our DFT code projects the states on free atoms' orbitals, made orthogonal by Löwdin's method, and our own script averages over energy, so counts and shares are approximate.", "A shell's centre is the mean energy of the middle 80% of its filled states, over all its element's atoms, and its marks are the means around their 10% and 90% points. Its count includes its share of the bonds, so a formally empty shell has one too.", "What a shell has below the lowest energy that is counted, as in the 2s bands of N, O and F, is left out, so its count can be short.", "Energies are from the valence-band top, and states are counted down to −12 eV. A shell may have gaps between its marks, so its centre is a mean and needn't be a level. Weight in a distant band can pull a mark far out, and the centre too.", "The shares of the highest filled and the lowest empty state are means over any states that are degenerate with them. Those within 0.3 eV can differ, since a flatter band nearby can outweigh that state.", "The rest of the states lies in shells that aren't named, such as most elements' outer s, or in no orbital, as between the atoms. Most metals' empty p shells aren't projected on, so their neighbours' counts and shares take in part of that weight.", "The empty d shell of Sr is projected on for the shares, and not for the counts.", "The d shell of Sr is wide enough to take in part of the neighbours' states, so its weight in the filled states can be too high.", "The remaining notes are on the crystal's structure and ground state.", "In our tests on oxides and fluorides of Cu or Ag that is beyond divalent, the gap in r²SCAN was typically 45 to 65% narrower than HSE06's, which may itself be too wide."], "values": {"filled_shells": {"Cu 3d": {"electrons_per_atom": 9.0, "centre_eV": -3.16, "lower_mark_eV": -4.5, "upper_mark_eV": -1.0}, "O 2p": {"electrons_per_atom": 5.2, "centre_eV": -1.83, "lower_mark_eV": -4.1, "upper_mark_eV": -0.5}}, "shares_within_0.3_eV_of_the_valence_band_top_percent": {"O 2p": 86, "Cu 3d": 10, "Sr 4d": 2, "the rest": 2}, "shares_within_0.3_eV_of_the_conduction_band_bottom_percent": {"O 2p": 45, "Cu 3d": 37, "Sr 4d": 6, "the rest": 11}, "shares_of_the_highest_filled_state_percent": {"O 2p": 99, "Sr 4d": 1, "the rest": 1}, "shares_of_the_lowest_empty_state_percent": {"O 2p": 41, "Cu 3d": 39, "Sr 4d": 7, "the rest": 13}}, "structure": {"cell": {"a": 8.067, "c": 6.519}, "sites": [["Sr", "2a", 0, 0, 0], ["Sr", "8h", 0.2761, 0.2761, 0], ["Cu", "4d", 0, 0.5, 0.25], ["O", "16n", 0, 0.2689, 0.2344]], "relaxed_in": "r²SCAN", "starting_structure": "a calculated one, made by putting other elements into a structure from the Materials Project or the Crystallography Open Database and relaxing it with the learned potential PET-OMat"}, "ground_state": {"method": "r²SCAN", "program": "our DFT code", "energy_above_hull_meV_per_atom": 36, "magnetic_order": "none"}, "run_times": {"this_property": ["Our DFT code, r²SCAN single point with density of states, 2 runs (15 atoms, 6×6×6 k-mesh, 11×11×11 k-mesh for the density of states): 13 to 21 s each on 16 vCPUs (AMD EPYC).", "Of these, the runs added for the analysis of the shells (methods run: r²SCAN) used 3.5 vCPU-minutes.", "Of these, the runs added for the analysis of the band edges (methods run: r²SCAN) used 5.6 vCPU-minutes.", "A calculation may also rest on runs that weren't added for it."]}}